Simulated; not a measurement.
{"formula": "SrCuO2(O2)", "space_group": "P-1", "property": "surface energy and band edges", "of": {"face": "(1 0 0)", "termination": "O, with O at 0.90 Å, O at 0.98 Å and Sr at 1.22 Å beneath it as cut"}, "method": {"name": "r²SCAN on a slab, with HSE06 for the band edges that are marked so", "program": "dft", "known_error": "Magnets with a gap are untested, and on ten faces of other crystals ionisation energies were on average 0.8 eV too low in r²SCAN and 0.4 eV off in HSE06, and up to 1.7 and 1.1 too low."}, "notes": ["The slab was started in the crystal's magnetic order, and no other was tried at the face.", "The band edges are the crystal's own, and leave out the face's states in the gap.", "The cut parts a slightly buckled plane of atoms, and a face that ends in the whole plane can have very different values.", "The cut breaks 11.2 Sr–O (2.45 to 2.65 Å) and 5.6 O–O (1.30 Å) bonds per nm², besides 5.6 Cu–O (2.80 Å) contacts, for the two new faces together.", "The slab's atoms weren't shaken in DFT, so any distortion that orders the orbitals at the face may have been missed. In our tests with a U on six faces whose ions have a choice of orbitals, shaking lowered two surface energies, by 12 and 23%.", "The slab is bare and stoichiometric. A learned potential (PET-OMat) chose its cut and starting positions, from which r²SCAN relaxed it, with its middle held. A reconstruction may have been missed.", "The remaining notes are on the crystal's structure and ground state.", "r²SCAN can choose the wrong magnetic order, or give one to a crystal that really has none."], "caution": "Some of these results are doubtful; see the notes after them.", "structure": {"cell": {"a": 4.476, "b": 5.661, "c": 6.469, "alpha": 76.23, "beta": 87.42, "gamma": 86}, "sites": [["Sr", "2i", 0.217, 0.0728, 0.2131], ["Cu", "2i", 0.1937, 0.3979, 0.655], ["O", "2i", 0.0692, 0.707, 0.5089], ["O", "2i", 0.269, 0.1007, 0.8158], ["O", "2i", 0.2882, 0.5942, 0.1216], ["O", "2i", 0.4896, 0.5389, 0.7782]], "relaxed_in": "r²SCAN", "starting_structure": "a calculated one from the Alexandria database", "slab": {"atoms": 60, "thickness_A": 22.3, "surface_cell": {"a": 5.66, "b": 6.47, "gamma": 76.2}}}, "values": {"surface_energy_J_per_m2": 0.47, "ionisation_energy_eV": 5.48, "electron_affinity_eV": 4.47, "ionisation_energy_hse06_eV": 6.64, "electron_affinity_hse06_eV": 3.88, "gap_at_face_eV": 0.8, "filled_surface_states_above_valence_top_eV": 0.2, "tensile_surface_stress_averaged_over_directions_N_per_m": 0.1, "outer_atoms_move_out_from_slab_middle_A": {"O": -0.53}}, "ground_state": {"method": "r²SCAN", "program": "dft", "energy_above_hull_meV_per_atom": 91, "magnetic_order": "antiferromagnetic"}, "notes_on_the_results": {"notes": ["Those differ slightly, which adds to the error of any difference between the runs, and can by itself fail a check.", "Relaxing forms new O–O bonds of 1.29 Å in place of severed ones.", "The remaining notes are on the crystal's structure and ground state.", "Against the structure on which the magnetic orders were first compared, the lowest one's relaxation strains the crystal by up to 3.5% and shifts atoms by up to 0.12 Å.", "Where a spin is spread over several atoms, as here, the gap in r²SCAN was typically about half of HSE06's in our tests."]}, "run_times": {"this_property": ["The learned potential PET-OMat, first guess at the structure, which DFT may not use (12 atoms): 12 s on 4 vCPUs (Intel Xeon).", "The learned potential PET-OMat, screening and relaxations of candidate slabs, 3 runs (at most 96 atoms): from 78 s (1 face) to 5.7 min (15 faces) on 16 vCPUs, summing to 8.3 min.", "r²SCAN relaxation in a fixed cell, 5 runs (spin-polarised, cell with vacuum): from 32 s (24 atoms, 12 k-points, 6 steps) to 2.1 min (60 atoms, 16 k-points, 4 steps) on 16 vCPUs (AMD EPYC), summing to 6.3 min.", "r²SCAN single point, 11 runs (spin-polarised): from 14 s (24 atoms, 9 k-points, cell with vacuum) to 1.9 min (60 atoms, 25 k-points, cell with vacuum) on 16 vCPUs, summing to 8.2 min.", "r²SCAN single point (12 atoms, 80 k-points, spin-polarised): 31 s on 4 vCPUs (AMD EPYC).", "r²SCAN single point with band energies, 3 runs (spin-polarised, cell with vacuum): from 95 s (36 atoms, 20 k-points, bands at 46 k-points) to 3.5 min (60 atoms, 28 k-points, bands at 35 k-points) on 16 vCPUs (AMD EPYC), summing to 8.4 min.", "r²SCAN single point with band energies (12 atoms, 48 k-points, bands at 1 k-point, spin-polarised): 23 s on 4 vCPUs (AMD EPYC).", "HSE06 single point with band energies (12 atoms, 48 k-points, bands at 3 k-points, spin-polarised): 47 s on 16 vCPUs (AMD EPYC).", "HSE06 single point, 3 runs (spin-polarised, cell with vacuum): from 81 s (24 atoms, 9 k-points) to 3.0 min (36 atoms, 12 k-points) on 16 vCPUs (AMD EPYC), summing to 6.9 min.", "r²SCAN relaxation in a fixed cell (36 atoms, 9 k-points, spin-polarised, cell with vacuum, 9 steps): 7.7 min on 16 vCPUs (AMD EPYC).", "Together these used 13 vCPU-hours.", "These runs were for 3 cuts of its faces together."]}}